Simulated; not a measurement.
{"material": "Im-3m Ta(110) on Pm-3m TmMg(110)", "family": "joints between two conductors", "design": {"substrate": "TmMg", "film": "Ta", "fit": 1}, "method": "One abrupt interface between two stoichiometric slabs in vacuum, at 0 K, with the film strained to the substrate. Indices are on the axes of each space group's standard setting. Each crystal was relaxed beforehand in r²SCAN+rVV10 in VASP. The learned potential PET-MAD ranked its faces and endings, and with D3 chose the arrangement, and but for magnetic metals and some other magnets set the film's thinning and inner displacements and each slab's far face, which DFT holds as they are. r²SCAN+rVV10 in our DFT code (PAW, 480 eV, dipole correction) relaxed up to 6 Å on each side of the interface, and the same atoms of each slab alone, for up to three pairs of endings. The values are those of the pair with the highest work of separation less the cost of its two cuts, which is the potential's less what the bare slabs gain in DFT.", "check_against_measurements": {"summary": "The works were compared with published values for 30 pairs. The 6 pairs of solid elements, whose values rest on estimated surface energies, were 0.27 J/m² off (root mean square), but the 24 of a metal on a carbide, nitride or boride, mostly measured as liquid drops and then raised by 28% (the median by which the solid metals' calculated surface energies exceed their liquids' measured surface tensions), were 1.3 J/m² too high on average, and their differences hardly beat predicting none (1.15 against 1.26 J/m²). The work functions of 41 faces, nearly all of elements, were 0.31 eV off, and 0.11 eV too low on average. Works between other compounds, and the distance, are unchecked. About a fifth of the library was added after this comparison: most of its magnets, ordered alloys and semimetals, every crystal of over 24 atoms, and those with Pr, Nd or a noble gas.", "properties": {"work of separation": {"bar": "missed, with an error in a change of 1.18 J/m², against a bar of 0.45 and 1.44 for predicting no change", "least_change_taken_as_resolved": "1.45 J/m²"}, "contact potential": {"bar": "missed, with an error in a change of 0.41 eV, against a bar of 0.30 and 0.82 for predicting no change", "least_change_taken_as_resolved": "0.45 eV"}}}, "known_limit": "Where our DFT code holds a lanthanide's 4f shell in the core, it uses pslibrary's PAW files with an added f projector. That projector was set by agreement with VASP, so a repeat in VASP isn't wholly independent.", "warnings": ["The 4f electrons of Tm are held in the core, as for a trivalent atom, by pslibrary's PAW files with an added f projector that was set by agreement with VASP.", "Nothing tests whether the two crystals would react, or whether this interface could be grown. Other faces, endings or oxygen contents can give very different values."], "substrate": {"formula": "TmMg", "space_group": "Pm-3m", "lattice_lengths_A": [3.736, 3.736, 3.736], "face": "(110)", "cells_in_the_ending": 1, "outer_planes_before_relaxing": "TmMg, TmMg at 2.6 Å", "bare_work_function_eV": 3.84}, "film": {"formula": "Ta", "space_group": "Im-3m", "lattice_lengths_A": [3.294, 3.294, 3.294], "face": "(110)", "cells_in_the_ending": 1, "outer_planes_before_relaxing": "Ta, Ta at 2.3 Å", "note": "The lattice lengths are the unstrained crystal's, and the bare levels the strained film's.", "bare_work_function_eV": 5.0}, "fit": "8 cells of Ta(110) on 3 of TmMg(110), with [001] along [1-11], in 59.2 Å² and 70 atoms; the film is strained by −1.8% and −1.8% in the plane and +2.0% along its normal", "values": {"work_of_separation_J_per_m2": 3.14, "shortest_distance_across_A": 3.0, "contact_potential_eV": 1.16}, "standard_errors": {}, "definitions": {"work_of_separation_J_per_m2": "The energy to part the interface into two relaxed slabs, with the film still strained.", "shortest_distance_across_A": "The shortest distance between an atom of the substrate and one of the film.", "contact_potential_eV": "The film's work function less the substrate's, on the bare faces that join."}, "search": ["the learned potential PET-MAD, with D3's dispersion, relaxed 32 placings, and has a work of separation of 3.05 J/m² for this one", "TmMg ends, before relaxing and in one cell of its face, in TmMg, TmMg at 2.6 Å", "the potential has no spin, and was given Y in place of Tm"], "other_endings": [], "bonding": "shortest distance across 3.00 Å (Ta–Mg, the film's atom first); contacts within 1.17 times their covalent radii and 0.7 Å of both atoms' shortest: Ta–Mg 16.9 per nm² at 3.00–3.41 Å, Ta–Tm 16.9 per nm² at 3.09–3.51 Å", "structure": {"cell_A": [[3.736, 5.284, 0.0], [-7.472, 5.284, 0.0], [0.0, 0.0, 36.0]], "symbols": "Tm Mg Tm Mg Tm Mg Tm Mg Tm Mg Tm Mg Tm Mg Tm Mg Tm Mg Tm Mg Tm Mg Tm Mg Tm Mg Tm Mg Tm Mg Ta Ta Ta Ta Ta Ta Ta Ta Ta Ta Ta Ta Ta Ta Ta Ta Ta Ta Ta Ta Ta Ta Ta Ta Ta Ta Ta Ta Ta Ta Ta Ta Ta Ta Ta Ta Ta Ta Ta Ta", "substrate_atoms": 30, "positions_from_the_learned_potential_A": [[-3.74, 5.27, 6.71], [-1.87, 7.92, 6.56], [-3.74, 7.92, 9.25], [-1.87, 5.28, 9.33], [-3.74, 5.28, 11.99], [-1.87, 7.93, 11.99], [-3.77, 7.9, 14.7], [-1.86, 5.3, 14.69], [-3.88, 5.12, 17.34], [-2.13, 7.82, 17.52], [-3.74, 10.56, 6.71], [-5.61, 7.92, 6.56], [-0.0, 2.64, 9.25], [-5.6, 5.28, 9.33], [0.0, 0.0, 11.99], [1.87, 2.64, 11.99], [0.04, 2.68, 14.7], [-5.65, 5.26, 14.61], [0.0, 0.02, 17.39], [1.87, 2.67, 17.57], [-0.0, 5.27, 6.71], [-1.87, 2.63, 6.56], [-0.0, 7.92, 9.25], [1.87, 5.28, 9.33], [0.0, 5.28, 11.99], [-1.87, 2.64, 11.99], [-3.73, 2.65, 14.7], [1.92, 5.32, 14.62], [0.14, 5.49, 17.35], [-1.61, 2.79, 17.52], [-0.92, 6.62, 29.44], [-3.72, 2.66, 27.19], [-0.92, 6.63, 24.79], [-3.73, 2.67, 22.39], [-0.94, 6.63, 20.08], [2.82, 3.98, 29.44], [0.01, 0.02, 27.19], [2.82, 3.98, 24.79], [0.01, 0.02, 22.42], [2.79, 4.01, 20.11], [-5.59, 3.98, 29.44], [-4.66, 5.3, 27.19], [-5.59, 3.98, 24.79], [-4.65, 5.32, 22.41], [-5.59, 4.05, 20.05], [-2.79, 3.98, 29.44], [-1.86, 5.3, 27.19], [-2.79, 3.98, 24.79], [-1.86, 5.31, 22.4], [-2.79, 3.99, 20.07], [-1.85, 1.34, 29.44], [-0.92, 2.66, 27.19], [-1.86, 1.34, 24.79], [-0.93, 2.67, 22.39], [1.87, 6.56, 20.05], [0.95, 1.34, 29.44], [1.88, 2.66, 27.19], [0.95, 1.34, 24.79], [1.88, 2.67, 22.41], [-6.51, 6.6, 20.11], [-3.72, 6.62, 29.44], [-2.79, 7.95, 27.19], [-3.72, 6.63, 24.79], [-2.79, 7.94, 22.39], [-3.72, 6.68, 20.02], [0.01, 3.98, 29.44], [0.95, 5.3, 27.19], [0.01, 3.98, 24.79], [0.94, 5.3, 22.41], [-0.01, 3.93, 20.02]], "relaxed_positions_A": [[-3.74, 5.27, 6.71], [-1.87, 7.92, 6.56], [-3.74, 7.92, 9.25], [-1.87, 5.28, 9.33], [-3.74, 5.28, 11.99], [-1.87, 7.93, 11.99], [-3.77, 7.9, 14.62], [-1.87, 5.29, 14.68], [-3.88, 5.09, 17.27], [-2.18, 7.81, 17.39], [-3.74, 10.56, 6.71], [-5.61, 7.92, 6.56], [-0.0, 2.64, 9.25], [-5.6, 5.28, 9.33], [0.0, 0.0, 11.99], [1.87, 2.64, 11.99], [0.03, 2.68, 14.62], [-5.65, 5.28, 14.59], [0.0, 0.02, 17.28], [1.87, 2.66, 17.39], [-0.0, 5.27, 6.71], [-1.87, 2.63, 6.56], [-0.0, 7.92, 9.25], [1.87, 5.28, 9.33], [0.0, 5.28, 11.99], [-1.87, 2.64, 11.99], [-3.74, 2.65, 14.64], [1.92, 5.3, 14.59], [0.15, 5.51, 17.27], [-1.56, 2.8, 17.39], [-0.93, 6.62, 29.33], [-3.73, 2.66, 27.07], [-0.93, 6.62, 24.67], [-3.73, 2.66, 22.33], [-0.94, 6.62, 20.0], [2.81, 3.98, 29.33], [0.01, 0.02, 27.07], [2.81, 3.98, 24.67], [0.01, 0.02, 22.33], [2.8, 4.0, 19.99], [-5.6, 3.98, 29.33], [-4.66, 5.3, 27.07], [-5.6, 3.98, 24.67], [-4.65, 5.31, 22.32], [-5.59, 4.04, 19.96], [-2.79, 3.98, 29.33], [-1.86, 5.3, 27.07], [-2.79, 3.98, 24.67], [-1.86, 5.3, 22.33], [-2.79, 3.99, 20.0], [-1.86, 1.34, 29.33], [-0.93, 2.66, 27.07], [-1.86, 1.34, 24.67], [-0.94, 2.67, 22.3], [1.86, 6.56, 19.96], [0.94, 1.34, 29.33], [1.88, 2.66, 27.07], [0.94, 1.34, 24.67], [1.87, 2.66, 22.31], [-6.52, 6.6, 19.99], [-3.73, 6.62, 29.33], [-2.79, 7.94, 27.07], [-3.73, 6.62, 24.67], [-2.78, 7.94, 22.3], [-3.72, 6.66, 19.92], [0.01, 3.98, 29.33], [0.94, 5.3, 27.07], [0.01, 3.98, 24.67], [0.93, 5.3, 22.32], [-0.01, 3.94, 19.92]], "largest_force_eV_per_A": 0.021}, "run_times": ["structure search with the learned potential PET-MAD and D3 (70 atoms): 62 s on 16 vCPUs (Intel Xeon).", "r²SCAN+rVV10 relaxation of a slab in our DFT code, 3 runs (30 to 70 atoms): 43 to 217 s each on 16 vCPUs (AMD EPYC, Intel Xeon).", "r²SCAN+rVV10 single point of a slab in our DFT code, 3 runs (30 to 70 atoms): 28 to 309 s each on 16 vCPUs (AMD EPYC, Intel Xeon)."]}